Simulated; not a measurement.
{"formula": "Cu2InSeS2", "space_group": "Cc", "property": "Bader charges", "method": {"name": "r²SCAN, with Bader's analysis of the density", "program": "our DFT code", "known_error": "In our tests on over 100 crystals, our DFT code's and VASP's mean charges of an element differed by 0.01 e in the median, and by about 0.3 e at most, in perchlorates, where our DFT code's match a calculation with all the electrons."}, "notes": ["A Bader charge is not an oxidation state: in a salt it's usually smaller, and in an alloy it also counts how the atoms share the space.", "Our own script averages the atoms' charges, and gives any maximum of the density on a bond between two like atoms of a non-metal or metalloid to those atoms.", "Electrons between the atoms, as in an electride, count as an atom's unless the density has a maximum there."], "structure": {"cell": {"a": 6.768, "b": 11.642, "c": 6.7, "beta": 109.25}, "sites": [["Cu", "4a", 0, 0.08, 0], ["Cu", "4a", 0.0382, 0.2371, 0.504], ["In", "4a", 0.0371, 0.4038, 0.0251], ["Se", "4a", 0.3832, 0.0958, 0.115], ["S", "4a", 0.3897, 0.2669, 0.6448], ["S", "4a", 0.4232, 0.417, 0.1442]], "relaxed_in": "r²SCAN", "starting_structure": "a calculated one from the Open Quantum Materials Database"}, "values": {"mean_charges_e": {"Cu": 0.58, "In": 1.21, "Se": -0.73, "S": -0.82}, "mean_basin_volumes_Å3": {"Cu": 13.9, "In": 19.3, "Se": 28.9, "S": 24.4}}, "ground_state": {"method": "r²SCAN", "program": "our DFT code", "energy_above_hull_meV_per_atom": 5, "magnetic_order": "none"}, "run_times": {"this_property": ["Our DFT code, r²SCAN single point with Bader charges (12 atoms, 360 k-points): 34 s on 16 vCPUs (AMD EPYC)."]}}